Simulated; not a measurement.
{"formula": "Ca2Pt2Ag", "space_group": "C2/c", "property": "electric field gradients and quadrupole couplings", "method": {"name": "r²SCAN", "program": "dft", "known_error": "These runs use's own PAW data, which differ from the ground state's."}, "notes": ["The gradients are for atoms at rest. Vzz is the tensor's principal value of largest size. A coupling is the size of eQVzz/h, for the isotope's tabulated quadrupole moment Q (Stone, IAEA, INDC(NDS)-0833, 2021).", "Spin–orbit coupling is left out, which can move the gradients at and beside Pt. In our tests it moved some heavy elements' by next to nothing, and Bi's in Bi₂Se₃ by over half.", "We haven't compared a gradient at Pt with measurement, so the known error doesn't cover it."], "caution": "Some of these results are doubtful; see the notes after them.", "values": {"sites": {"Ca": {"Vzz_1e21_V_per_m2": 2.38, "asymmetry": 0.52, "isotope": "43Ca", "quadrupole_coupling_size_MHz": 2.35, "highest_NQR_line_MHz": 0.489}, "Pt": {"Vzz_1e21_V_per_m2": -31.6, "asymmetry": 0.92, "Vzz_axis": "towards a neighbouring Pt"}, "Ag": {"Vzz_1e21_V_per_m2": -11.3, "asymmetry": 0.24}}}, "structure": {"cell": {"a": 9.836, "b": 5.504, "c": 8.263, "beta": 106.1}, "sites": [["Ca", "8f", 0.1507, 0.1472, 0.1514], ["Pt", "8f", 0.1329, 0.3618, 0.5044], ["Ag", "4e", 0, 0.6748, 0.25]], "relaxed_in": "r²SCAN", "starting_structure": "a calculated one from the Open Quantum Materials Database"}, "ground_state": {"method": "r²SCAN", "program": "dft", "energy_above_hull_meV_per_atom": 30, "magnetic_order": "none"}, "notes_on_the_results": {"notes": ["By Löwdin's projections in the DFT code, Pt's d orbitals hold 9.21 electrons, and dxy + dx²−y² − (dxz + dyz)/2 − dz² is +0.12, with z along the axis of Vzz. These counts move charge from anions to cations, so they compare only between sites with like neighbours, and to about 0.03 electron. A positive imbalance makes Vzz more positive, but uneven p orbitals, which aren't counted, often outweigh it.", "The gradient at Pt is what is left of large parts that cancel.", "At Ca and Ag, a coarser mesh of k-points may change the gradient by up to a quarter, or by 0.04 × 10²¹ V/m² where it is small.", "Where the asymmetry is near 1, Vzz's sign and axis say little.", "The remaining notes are on the crystal's structure and ground state.", "The crystal lies 30 meV per atom above another structure of this formula, one built by analogy with a form of Ca₂Pd₂Ag, in space group Immm."]}, "run_times": {"this_property": ["r²SCAN single point with electric field gradients (10 atoms, 1,920 k-points): 69 s on 16 vCPUs (Intel Xeon).", "r²SCAN single point with electric field gradients on a coarser k-mesh as a check (10 atoms, 1,008 k-points): 57 s on 16 vCPUs (Intel Xeon).", "r²SCAN single point (10 atoms, 405 k-points): 15 s on 16 vCPUs (AMD EPYC).", "Together these used 38 vCPU-minutes."]}}